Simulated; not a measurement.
{"formula": "V3B4", "space_group": "Immm", "property": "Raman spectrum", "method": {"name": "harmonic modes at Γ, from force constants by perturbation theory in r²SCAN", "program": "The DFT code, with our own scripts for the modes and their symmetries", "known_error": "In our tests on 8 metals, half of 23 measured Raman lines were met within 2.1%, but three were 13 to 15% off."}, "notes": ["The lines' areas aren't calculated.", "The k-points can move a metal's low modes far: in our tests a denser mesh raised one by half in one metal, and made a large imaginary one real in another.", "The remaining notes are on the crystal's structure and ground state.", "A real form can lie above another if it is made at high pressure or temperature. DFT can also misrank two forms, as r²SCAN puts rutile above anatase, and hcp Co above bcc."], "caution": "Some of these results are doubtful; see the notes after them.", "structure": {"cell": {"a": 2.967, "b": 3.025, "c": 13.155}, "sites": [["V", "2a", 0, 0, 0], ["V", "4j", 0.5, 0, 0.1875], ["B", "4i", 0, 0, 0.4344], ["B", "4j", 0.5, 0, 0.3633]], "relaxed_in": "r²SCAN", "starting_structure": "a calculated one from the Materials Project"}, "values": {"lines_allowed_by_symmetry": 9, "strongest_line_cm-1": null, "strongest_line_percent_of_area": null, "strongest_line_efficiency_1e-9_per_cm_per_sr": null, "total_efficiency_1e-9_per_cm_per_sr": null, "lines": [{"frequency_cm-1": 250, "symmetry": "B3g", "kinetic_energy_and_motion": "V 86%"}, {"frequency_cm-1": 251, "symmetry": "B2g", "kinetic_energy_and_motion": "V 90%"}, {"frequency_cm-1": 355, "symmetry": "Ag", "kinetic_energy_and_motion": "V 100%"}, {"frequency_cm-1": 529, "symmetry": "B2g", "kinetic_energy_and_motion": "B 90%"}, {"frequency_cm-1": 569, "symmetry": "B3g", "kinetic_energy_and_motion": "B 88%"}, {"frequency_cm-1": 581, "symmetry": "B3g", "kinetic_energy_and_motion": "B 99%"}, {"frequency_cm-1": 617, "symmetry": "Ag", "kinetic_energy_and_motion": "B 100%"}, {"frequency_cm-1": 861, "symmetry": "B2g", "kinetic_energy_and_motion": "B 100%; stretches B–B"}, {"frequency_cm-1": 910, "symmetry": "Ag", "kinetic_energy_and_motion": "B 100%; stretches B–B"}], "optical_modes_by_where_symmetry_allows_them": {"Raman": "3Ag + 3B2g + 3B3g", "infrared": "3B1u + 3B2u + 3B3u"}}, "ground_state": {"method": "r²SCAN", "program": "dft", "energy_above_hull_meV_per_atom": 6, "magnetic_order": "none"}, "notes_on_the_results": {"notes": ["In r²SCAN the crystal has no gap, so any laser would be in resonance.", "A separate calculation of its harmonic spectrum, by frozen waves, found no imaginary mode at its own wavevectors.", "The remaining notes are on the crystal's structure and ground state.", "The crystal lies 6 meV per atom above another structure of this formula, one from our own calculations in space group P-4m2."]}, "run_times": {"this_property": ["r²SCAN DFPT Γ-point phonons with their ground state (7 atoms, 1,600 k-points): 10 min on 16 vCPUs (Intel Xeon)."]}}